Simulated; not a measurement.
{"formula": "Mg2Rh5ZnB2", "space_group": "P4/mbm", "property": "optical response and colour of a metal", "method": {"name": "r²SCAN", "program": "dft", "known_error": "In our tests on 21 metals, its reflectance near 633 nm missed the measured one by 4 percentage points in the median, but by 19 to 28 in copper, TiN and AuAl₂, and in an earlier test by 38 in VN."}, "notes": ["The spectrum is that of independent particles, without local fields or spin–orbit coupling. The free electrons' damping isn't calculated, but taken as 0.1 eV. The transitions between bands are smeared by 0.1 eV, and their lifetimes, which would smooth peaks and dips, are left out.", "A reflectance is a flat surface's at normal incidence, and the colour is that of its mirror reflection in daylight. They and ε are means over polarisations. The film is free-standing and has that mean ε, and the sunlight is AM1.5G. The sphere is far smaller than the wavelength, and a value for a range is a mean over photon energy.", "The lowest plasmon is taken as the first energy at which ε₁ rises through zero with an ε₂ under 2, or under 5 if that zero is sharp. The strongest peak of energy loss can lie far higher. Over 8 eV ε₁ often grazes zero, so the plasmon can be many eV wide, and another zero could have counted. Its energy hasn't been tested against measurement."], "structure": {"cell": {"a": 9.329, "c": 2.907}, "sites": [["Mg", "4g", 0.1761, 0.6761, 0], ["Rh", "2c", 0, 0.5, 0.5], ["Rh", "8j", 0.071, 0.2162, 0.5], ["Zn", "2a", 0, 0, 0], ["B", "4g", 0.3727, 0.8727, 0]], "relaxed_in": "r²SCAN", "starting_structure": "a calculated one from the Materials Cloud three-dimensional crystals database, as copied in the data set Massive Atomic Diversity"}, "values": {"unscreened_plasma_energy_of_free_electrons_eV": 4.82, "least_unscreened_plasma_energy_over_polarisations_eV": 3.45, "polarisation_of_plasmon_and_onset": "along c", "lowest_plasmon_eV": 17.15, "interband_onset_eV": null, "reflectance_percent": {"450 nm": 47, "550 nm": 49, "633 nm": 50, "650 nm": 52}, "permittivity_at_633_nm": {"ε1": -0.98, "ε2": 14}, "interband_ε2": {"0.5 eV": 44, "0.75 eV": 38, "1 eV": 25, "1.25 eV": 20, "1.5 eV": 20, "2 eV": 14, "3 eV": 11, "5 eV": 7.4}, "plasmonic_quality_−ε1/ε2_at_633_nm": 0.07, "colour_CIELAB": {"L*": 76, "a*": -1, "b*": 3, "C*": 3}, "sunlight_absorbed_by_an_opaque_piece_percent": 41, "daylight_through_a_10_nm_film_percent": 30, "width_of_hyperbolic_range_eV": 0.0, "absorption_of_a_small_sphere_in_water_um2_per_um3": {"400 to 700 nm": 20, "700 to 1350 nm": 5.8}, "mean_interband_ε2_from_800_to_2500_nm": 28}, "ground_state": {"method": "r²SCAN", "program": "dft", "energy_above_hull_meV_per_atom": 0, "magnetic_order": "none"}, "notes_on_the_results": {"notes": ["The free electrons' plasma energy is 4.82 eV (3.5 across c and 6.8 along c). The plasmon is given for light polarised along c, where the crystal conducts best. That polarisation's ε₁ first rises through zero at 2.18 eV, but with an ε₂ of 11 that is too damped to count as a plasmon. The lowest zero that is sharp, or has little loss, is the plasmon at 17.15 eV.", "For light polarised along c, the ε₂ of the transitions between bands is already over 1 at 0.3 eV, the lowest energy that is looked at, so no onset is given. A clear window, in which it stays under 1 just above the plasmon, is looked for only where the plasmon lies under 5 eV.", "At 633 nm, depending on the polarisation, it reflects 51% across c and 49% along c, a contrast of 2 points.", "The absorption of a small sphere of it in water has no strong, clear peak between 0.5 and 5 eV, but rises to 56 μm² per μm³ by 5 eV. The sphere's plasmon needs ε₁ near −3.5 and a small ε₂.", "From 5.08 eV to 7.06 eV, ε₁ is negative for one polarisation and positive for another, and that is the widest of several such stretches. But to count as hyperbolic it has to be larger in size than ε₂ in both, and no such range is 0.05 eV wide. Within that stretch it comes nearest at 6.28 eV, where ε is 1.6 + 5.8i across c and −1.7 + 5.9i along c."]}, "run_times": {"this_property": ["r²SCAN single point with independent-particle optics (20 atoms, 256 k-points, 131 empty bands): 45 min on 4 vCPUs (Intel Xeon)."]}}